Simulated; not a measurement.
{"formula": "Ba3ZnSb2O9", "space_group": "P6_3/mmc", "property": "barrier to an ion's migration", "of": {"ion": "Zn", "charge": 2, "mechanism": "interstitial", "path": "the easiest"}, "method": {"name": "r²SCAN in a supercell, on paths from nudged elastic bands in the learned potential PET-MAD", "program": "The DFT code, with UPET 0.3.1 and ASE 3.30 for the paths", "known_error": "For insulators' own interstitials we have compared only four barriers with measurements, and plain r²SCAN was 0.2 to 0.4 eV too low for F in three fluorites, and 0.06 for Ag in AgBr."}, "notes": ["The barrier is the least energy, above the lowest form of one isolated interstitial, at which the hops that were found join into an endless path. The energy to make the interstitial, its binding to other defects, and zero-point motion are left out.", "The supercell has 90 atoms and repeats every 10.2 Å, with the crystal's lattice held. The interstitial is made by adding Zn²⁺, against a uniform background charge, so no polaron goes with it.", "The potential's own figures, the hops' lengths and the size corrections come from structures that the learned potential PET-MAD relaxed and DFT didn't. The potential was trained on r²SCAN, and has no notion of charge.", "Each energy has its own size correction, for the strain between the defect and its periodic copies, which the potential finds in a cell of 270 atoms.", "DFT starts each form from the potential's structure, and can relax it into another, so two forms with one energy in DFT may have become the same.", "The search follows a limited number of forms and hops, and can miss a lower path.", "Fixed settings of the search for hops, unless a run says otherwise: BFGS relaxes the defect's forms to 0.015 eV/Å or for 150 steps, whichever comes first. Each hop is first relaxed halfway along, in up to 5 of the roomiest ways past the atoms in between. Only hops that may bear on a barrier, and a few more, get a band, by one of those ways. Another way gets one only if its middle lies below that band's top, so a lower way can be missed. A band starts with 5 to 9 images between its ends, and has springs of 1 eV/Å² and the improved tangent. FIRE moves it to 0.3 eV/Å or for 25 steps, and then, with its top image climbing and looser limits for the others, to 0.04 eV/Å or for 80 steps. A band that passes a resting place is split there. A top image that hasn't settled is then moved on its own, by BFGS. A hop is given up if its ends relax to other places, if over 0.12 eV/Å is left on its top image, or if an atom jumps over 2.2 Å between images. In a larger cell BFGS relaxes each form and saddle to 0.01 eV/Å or for 110 steps, with a saddle kept from moving along its unstable mode, or along its band if none is found. It counts as lost there if its fastest atom's distance to one of its 4 nearest neighbours changes by over 0.3 Å. Any band still running 120 minutes into the search is stopped, and so is any relaxation at 180 minutes.", "Fixed settings of the denser bands in PET-MAD: up to 12 hops that still have no saddle, and may decide the easiest path or the barrier that was asked for, get such bands from two starts, and keep the lower. Those have 7 to 35 images between their ends, whatever number the run has set, and springs of 5 eV/Å². FIRE moves them whole for up to 250 steps, and only then do their top images climb, by BFGS. They are given up 220 minutes into the search, and in this potential the search's other two limits on time are 180 minutes longer than usual.", "Fixed settings of DFT's correction of a hop: it takes up to 10 quasi-Newton steps, which start from the potential's force constants and move no atom over 0.2 Å. They end once the next is predicted to change the energy by under 0.02 eV, or 0.06 after the last that is allowed, and that change is added. A saddle whose first forces reach 0.15 eV/Å (rms) is also tested by a step off it, if any step is left.", "The values leave out spin–orbit coupling.", "The remaining notes are on the crystal's structure and ground state.", "The gap in r²SCAN is typically 20 to 30% too narrow, by our tests."], "caution": "Some of these results are doubtful; see the notes after them.", "values": {"barrier_eV": 0.33, "path_crosses_the_crystal": "in the ab plane", "hops_calculated_in_DFT": [{"between": "form B and form C", "atoms_move_by_Å": [2.07, 1.19], "saddle_above_the_lowest_form_eV": 0.33}], "energy_above_the_lowest_form_eV": {"form B": 0.0, "form A": 0.01, "form C": 0.24}, "neighbours_of_the_ion_that_moves_farthest": {"at_the_limiting_saddle": "3 O at 1.81 to 1.95 Å and 1 Zn at 2.53 Å", "nearest_other_atom_there": "O at 2.71 Å", "nearest_O_there_had_they_not_moved": "1.51 to 2.57 Å"}, "size_correction_in_the_barrier_eV": -0.15, "by_the_learned_potential_alone": {"barrier_eV": 0.39, "energies_along_the_limiting_hop_without_size_correction_eV": [0.03, 0.17, 0.26, 0.33, 0.51, 0.26, 0.11], "limiting_hop_bows_by_Å": 0.2}}, "structure": {"cell": {"a": 5.865, "c": 14.493}, "sites": [["Ba", "2b", 0, 0, 0.25], ["Ba", "4f", "1/3", "2/3", 0.088], ["Zn", "2a", 0, 0, 0], ["Sb", "4f", "1/3", "2/3", 0.6516], ["O", "6h", 0.5185, 0.037, 0.25], ["O", "12k", 0.1693, 0.3386, 0.5841]], "relaxed_in": "r²SCAN", "starting_structure": "a measured one from the Crystallography Open Database"}, "ground_state": {"method": "r²SCAN", "program": "dft", "energy_above_hull_meV_per_atom": 0, "magnetic_order": "none"}, "notes_on_the_results": {"notes": ["As the potential relaxes it, without DFT, the interstitial can rest in several forms. Form A is at (0.33, 0.67, 0.25), with 3 O at 1.83 Å. Form B, which is 0.07 eV higher, is a pair of Zn atoms 2.38 Å apart, in place of one on a site of Zn. Form C, which is 0.25 eV higher, is at (0.00, 0.50, 0.00), with 4 O at 1.97 Å, 2 Ba at 2.72 Å and 2 Sb at 2.82 Å. Form D, which is 0.56 eV higher, is at (0.17, 0.35, 0.18), with 4 O at 1.97 to 2.01 Å and 2 Ba at 2.65 to 2.70 Å.", "The potential's figures are counted from its own lowest form, which it puts 0.07 eV below the one that is lowest in r²SCAN.", "For the lowest interstitial and the other forms, DFT's energy is that of a structure which the potential relaxed and DFT didn't, since DFT's forces on it were already small.", "On the potential's interstitial and saddle, r²SCAN found forces of 0.08 eV/Å (rms). Relaxing the saddle in r²SCAN moved atoms by up to 0.05 Å. That took 1 step for the saddle.", "Of 12 candidate hops, the potential has a finished band for 8. The search dropped 4 of the 12 beforehand, for lying over about 5 eV halfway or for sliding to another resting place. With no correction for the cell's size, it has the limiting hop's top at 0.51 eV. The lowest hops that this calculation left to the potential are one from form B to form B, in which the interstitial only turns in place, 2 atoms moving by 1.37 and 1.37 Å, with its top at 0.61 eV; one from form D to form D, of 3.08 Å along a, at 0.64 eV; one from form B to form D, in which 2 atoms move together, by 2.31 and 1.19 Å, at 0.65 eV.", "Joining hops into one network in all three directions takes 0.75 eV without a size correction, by a calculation that rests partly on structures which only the potential relaxed.", "In the supercell the potential has 0.51 eV for the saddle that limits its own easiest path, and on the same structures, with no atom moved, a second potential, PET-OMat, has 0.51 eV."]}, "run_times": {"this_property": ["The learned potential PET-MAD, relaxations and nudged elastic bands for an interstitial's hops, then single points of the smaller cell in PET-OMat (91 atoms, at least 8 paths, minima and saddles relaxed again with 271 atoms): 31 min on 16 vCPUs (Intel Xeon).", "The learned potential PET-MAD, finite-difference Hessian to precondition DFT's steps, 4 runs (91 atoms): 2.4 to 2.5 min each on 4 vCPUs (AMD EPYC), summing to 9.8 min.", "r²SCAN single point, 5 runs (91 atoms, 1 k-point, charged cell): 33 to 70 s each on 4 vCPUs (Intel Xeon), summing to 4.5 min.", "Together these used 9.3 vCPU-hours."]}}